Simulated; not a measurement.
{"title": "Diffusion of Cd through MoSi₂, by Si vacancies", "series": ["Cd in silicides, on a non-metal's site", "Guests in MoSi₂, on the Si site"], "method": "Plane-wave PAW DFT in our DFT code, in a neutral periodic cell of the ideal crystal, of fixed size, at 0 K, with no zero-point energy or spin–orbit coupling. The learned potential PET-OMat-S 1.0 proposed starting structures, and gives none of the values. r²SCAN relaxed them with quicker settings: a 2×2×2 k-mesh, a smearing of 0.2 eV, coarser grids, larger cores for a host's late metals, and plane waves that fade out around 390 eV. r²SCAN's energies are single points at those structures, on a 5×5×5 mesh (interpolated from a coarser one) with that cutoff at 450 eV and a search for lower electronic and magnetic states, and are extrapolated from a smearing of 0.1 eV to none. PBEsol, RPBE and optB86b-vdW gave single points on the coarse mesh, with spin only where r²SCAN has moments and with those structures stretched to each one's own lattice, and take r²SCAN's correction for the mesh.", "search": "The potential found 14 forms and tried 40 paths between them. r²SCAN then made 8 relaxations, screened the saddles that could matter by single points, and made 4 climbing-image elastic bands, from bent starts. No saddle's vibrations were calculated. The search allows one vacancy, within 4.7 Å of the guest, and at most one host atom on a wrong site, so it leaves out clusters of vacancies. This is diffusion through the perfect lattice, while in a real film grain boundaries are often much faster.", "definitions": "The migration barrier is the highest saddle of the lowest path found on which the guest can travel without end, over the defect's lowest form. The pair has to travel as a whole, so the vacancy must also get round the guest, or leave it and come back. A binding energy is positive where the two attract. The activation energies are the highest saddle over the lone guest on its site, with and without the cost of making the vacancy, and hold at low temperature while few guests are paired. But where a vacancy costs less than the binding energy, most guests on these sites are paired in equilibrium, so the one with equilibrium vacancies counts from the pair, and equals the migration barrier. Clusters aren't allowed for. A guest that prefers another sort of site has to pay that difference too. A removed host atom goes to a reservoir at either of two limits. Each is where the host meets that pure element (body-centred cubic Mo; diamond-cubic Si) or, if that comes first, where the other element's vacancies cost nothing. Each method has its own limits, which are named as in r²SCAN. These are outer bounds, which ignore antisites, the host's other compounds and any that the guest would form. A relaxation volume is by how much the defect would swell the crystal at a fixed shape (which the bulk modulus also assumes), and directions are on the conventional cell's three axes.", "known_errors": "Against measurements, the main method's activation energies with equilibrium vacancies, taken at a pure element's chemical potential or midway between the two and not at these records' narrower limits, were 51% off on average (2.25 eV, and at worst 101% too high, for Mo in MoSi₂) for 10 cases in TiC, ZrC, NbC, NiAl, MoSi₂, TiSi₂, CoSi₂ and TiN, and 9 were too high. That misses our mark for the values. The other functionals erred alike. The cell's size and the search's limits explain a part. The rest, which wasn't tested, is probably that real samples are off stoichiometry, and diffuse by clusters of defects or along boundaries. So diffusion in a real film may be many decades faster. The barrier wasn't checked apart from the other terms. In tests, a final mesh 1.6 times as dense moved 9 barriers by 0.01 eV on average (0.4% of their size, and 0.03 eV at most), and 21 vacancies' formation energies by 0.03 eV on average (1.4% of their size, and 0.13 eV at most). Cells of twice the size moved 14 barriers by 0.09 eV on average (3.0% of their size, and 0.39 eV at most), and 12 vacancies' formation energies by 0.07 eV on average (2.3% of their size, and 0.29 eV at most). VASP in our DFT code's place moved 7 barriers by 0.01 eV on average (0.3% of their size, and 0.02 eV at most), and 4 vacancies' formation energies by 0.01 eV on average (0.3% of their size, and 0.02 eV at most). The search can miss a lower path or form. Of 53 routes that a test searched again, twice as hard and with other potentials, 4 ended with a saddle or a resting form over 0.1 eV lower, and 2 with one that much higher, by up to 23% of the barrier. Binding energies are less sure in proportion. The denser mesh moved 7 of them by 0.03 eV on average (9% of their size, and 0.06 eV at most), and the larger cells moved 10 by 0.04 eV (10%, and 0.14 eV at most).", "doubts": ["Some of these results are doubtful; see the notes after them."], "host": {"name": "MoSi₂", "structure": "tetragonal MoSi₂ type", "space_group": "I4/mmm (139)", "r²SCAN lattice constants, Å": [3.202, 3.202, 7.819], "r²SCAN bulk modulus, GPa": 219, "supercell": "192 sites, at least 15.01 Å from their images", "formation energy, eV per atom": {"r²SCAN": -0.47, "PBEsol": -0.6, "RPBE": -0.46, "optB86b-vdW": -0.46}, "r²SCAN mean Bader charges, e": {"Mo": 0.15, "Si": -0.08}, "r²SCAN chemical potentials, in eV from the pure elements'": {"Mo-rich": {"Si": -0.71}, "Si-rich": {"Mo": -1.41}}}, "values": {"migration barrier, eV": {"r²SCAN": 0.82, "PBEsol": 0.78, "RPBE": 0.76, "optB86b-vdW": 0.72}, "binding energy of the lowest pair, eV": {"PBEsol": -0.06, "RPBE": -0.02, "optB86b-vdW": -0.06}, "activation energy at a fixed concentration of vacancies, eV": {"r²SCAN": 0.93, "PBEsol": 0.83, "RPBE": 0.78, "optB86b-vdW": 0.79}, "r²SCAN binding energy of a pair 4.53 Å apart, partly with the quicker settings, eV": -0.48, "the path's highest hop that moves the guest": {"in which": "the guest moves 2.06 Å", "its top over the lowest pair, eV": {"r²SCAN": 0.37, "PBEsol": 0.39, "RPBE": 0.33, "optB86b-vdW": 0.36}}, "directions": "That barrier is for travel within the (0 0 1) plane or any equivalent. A vacancy that goes further than 4.7 Å from the guest wasn't tried, and might open more directions at that barrier.", "migration barrier in all three dimensions (an upper bound), eV": {"r²SCAN": 1.78, "PBEsol": 1.62, "RPBE": 1.59, "optB86b-vdW": 1.46}}, "rates": {"about": "Each is log₁₀ of a rate in s⁻¹, as ν exp(−E/kT) with that functional's energy. ν is 5 THz, the frequency in a sine-shaped well of the limiting hop's r²SCAN height, length and mass. That leaves out the entropy and the number of equivalent hops, which can add two or more decades, and an error of 0.1 eV is 0.75 decades at 400 °C.", "one pair's passages over the highest saddle": {"100 °C": {"r²SCAN": 1.7, "PBEsol": 2.2, "RPBE": 2.4, "optB86b-vdW": 2.9}, "400 °C": {"r²SCAN": 6.6, "PBEsol": 6.9, "RPBE": 7.0, "optB86b-vdW": 7.3}, "800 °C": {"r²SCAN": 8.9, "PBEsol": 9.1, "RPBE": 9.1, "optB86b-vdW": 9.3}}}, "the lowest form, in r²SCAN": {"form": "The guest is on a site of Si, 0.28 Å from its centre. Empty site: Si (2.3 Å from the guest).", "guest's nearest atoms' distances, Å": {"Si": [2.58, 2.58, 2.72, 2.77, 2.94, 2.94, 3.33, 3.33], "Mo": [2.67, 2.67, 2.79, 2.79, 2.95]}, "guest's Bader volume, Å³": 15.1, "guest's moment, μB": 0.0, "relaxation volume, Å³": 6.3}, "the highest saddle, in r²SCAN": {"on a hop in which": "an atom of Si moves 2.37 Å", "that atom's nearest atoms' distances, Å": {"Mo": [2.38, 2.47, 2.79], "Si": [2.44, 2.56, 2.85, 3.06]}, "guest's nearest atoms' distances, Å": {"Si": [2.62, 2.62, 2.68, 3.1, 3.21, 3.23], "Mo": [2.7, 2.72, 2.74, 2.76, 2.8]}, "guest's Bader charge, e": 0.0, "guest's Bader volume, Å³": 14.5, "guest's moment, μB": 0.0, "relaxation volume, Å³": 8.1}, "path": {"about": "Energies here are r²SCAN's with the quicker settings, over form A, which is the lowest with the final ones. These hops can be repeated without end, and each round advances the guest by 1.6 Å along [1 0 0] on average.", "forms": {"A": {"energy, eV": 0.0, "form": "The guest is on a site of Si, 0.28 Å from its centre. Empty site: Si (2.3 Å from the guest)."}, "B": {"energy, eV": 0.58, "form": "The guest is on a site of Si, 0.08 Å from its centre. Empty site: Si (3.1 Å from the guest)."}}, "hops": [{"from": "A", "to": "B", "in which": "an atom of Si moves 2.37 Å", "top, eV": 0.82}, {"from": "B", "to": "A", "in which": "an atom of Si moves 2.37 Å", "top, eV": 0.82}, {"from": "A", "to": "A", "in which": "the guest moves 2.06 Å", "top, eV": 0.37}]}, "notes_on_the_results": {"doubts": ["In r²SCAN the guest and a vacancy on the Si sites still repel by 0.48 eV when 4.53 Å apart. If that comes from the cell's size, that site's solution, binding and activation energies are off by up to as much."]}, "run_times": ["r²SCAN relaxation of the perfect supercell, in our DFT code (192 atoms): 129 s on 16 vCPUs (AMD EPYC).", "r²SCAN single points at the full cutoff, on the fine mesh with a search for lower electronic states, and on the coarse mesh, in our DFT code, 2 runs (191 to 192 atoms): 674 to 718 s each on 32 vCPUs (AMD EPYC).", "single points in PBEsol, RPBE, optB86b-vdW, in our DFT code, 2 runs (191 to 192 atoms): 216 to 300 s each on 8 vCPUs (AMD EPYC).", "relaxations of a reference crystal or molecule in each functional, in our DFT code, 8 runs (1 to 8 atoms): 5 to 59 s each on 8 vCPUs (AMD EPYC, Intel Xeon 6975P-C, Intel Xeon Platinum 8488C).", "a search for forms and paths with the learned potential PET-OMat-S 1.0, which only proposes structures (191 atoms): 364 s on 8 vCPUs (AMD EPYC).", "a stretch of the search for the lowest path, which is many r²SCAN relaxations and elastic bands, in our DFT code (191 atoms): 115 s on one H100.", "r²SCAN single points at the full cutoff, on the fine mesh with a search for lower electronic states, and on the coarse mesh, in our DFT code, 6 runs (191 to 192 atoms): 52 to 61 s each on one H100.", "single points in PBEsol, RPBE, optB86b-vdW, in our DFT code, 2 runs (191 to 192 atoms): 14 to 48 s each on one H100.", "a search for single sites' forms with the learned potential PET-OMat-S 1.0, which only proposes structures, 2 runs (191 to 192 atoms): 90 to 585 s each on 4 vCPUs (AMD EPYC).", "r²SCAN relaxations of one site, in our DFT code, 2 runs (191 to 192 atoms): 144 to 174 s each on 8 vCPUs (AMD EPYC, AMD EPYC 9755)."]}